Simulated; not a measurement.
{"formula": "KLiZrSe3", "space_group": "P2_1/m", "property": "band gap", "method": {"name": "HSE06, without phonons or spin–orbit coupling, but for the values that name the coupling", "program": "dft", "known_error": "In our tests on 150 semiconductors to which it gave 1 to 4 eV, HSE06 missed the measured gap by 0.3 eV on average, and was up to about 1 eV too narrow in ionic ones."}, "notes": ["HSE06's band edges were sought on its k-mesh, at points where the ground state's bands lie at or near their edges, and where its own levels pointed to a narrower gap. So a place that symmetry doesn't fix is usually taken from those bands, and is only rough.", "The change that spin–orbit coupling makes to the gap is from HSE06 made self-consistent with it.", "In our tests on 16 gaps under 4 eV, HSE06 with the coupling was 0.2 eV narrower than measured on average, and it can be 1 eV narrower in an ionic crystal.", "Coordinates of k are in the reciprocal axes of the conventional cell."], "structure": {"cell": {"a": 8.711, "b": 3.969, "c": 9.328, "beta": 107.99}, "sites": [["K", "2e", 0.2138, 0.25, 0.256], ["Li", "2e", 0.0776, 0.25, 0.5995], ["Zr", "2e", 0.6791, 0.25, 0.1581], ["Se", "2e", 0.1236, 0.25, 0.8751], ["Se", "2e", 0.5392, 0.25, 0.8467], ["Se", "2e", 0.7763, 0.25, 0.4512]], "relaxed_in": "r²SCAN+rVV10", "starting_structure": "a calculated one from the Alexandria database"}, "values": {"band_gap_eV": 1.74, "gap_type": "indirect, but nearly direct", "valence_top_at": "near k = (0.5, 0.1, −0.5)", "conduction_bottom_at": "zone-boundary point k = (0, 0, 0.5)", "least_direct_gap_eV": 1.76, "least_direct_gap_at": "Γ", "band_gap_with_spin_orbit_eV": 1.62, "gap_type_with_spin_orbit": "direct", "valence_top_with_spin_orbit_at": "Γ", "conduction_bottom_with_spin_orbit_at": "Γ", "least_direct_gap_with_spin_orbit_eV": 1.62}, "ground_state": {"method": "r²SCAN+rVV10", "program": "dft", "energy_above_hull_meV_per_atom": 11, "band_gap_eV": 1.3, "magnetic_order": "none"}, "run_times": {"this_property": ["HSE06 single point with band energies, 2 runs (12 atoms): 12 s (18 k-points, bands at 4 k-points) and 49 s (48 k-points, bands at 3 k-points) on 16 vCPUs (Intel Xeon).", "r²SCAN+SOC single point with band energies (12 atoms, 24 k-points, with a search for the band edges over many further k-points): 15 s on 16 vCPUs (Intel Xeon).", "HSE06+SOC single point with band energies (12 atoms, 18 k-points, bands at 2 k-points): 77 s on 32 vCPUs (Intel Xeon).", "r²SCAN single point, 2 runs (12 atoms): 11 s (36 k-points) and 24 s (120 k-points) on 4 vCPUs (Intel Xeon).", "r²SCAN single point with band energies (12 atoms, 36 k-points, bands at 86 k-points): 14 s on 16 vCPUs (Intel Xeon).", "r²SCAN single point with band energies, 3 runs (12 atoms, 36 k-points): from 10 s (bands at 9 k-points) to 20 s (bands at 25 k-points) on 4 vCPUs (Intel Xeon), summing to 42 s.", "Together these used 70 vCPU-minutes."]}}